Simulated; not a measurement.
{"material": "amorphous SiO₂/largely crystalline HfO₂ with an oxide layer of 50% Ge and 50% Nb", "family": "dipole layers between amorphous silica and largely crystalline hafnia", "design": {"dopant": "Nb", "codopant": "Ge", "share": 50}, "added_cations_1e14_per_cm2": {"Ge": 3.63, "Nb": 3.63}, "method": "Learned potentials made this structure. NEP89 quenched the two films, and PET-MAD relaxed them, and then, with every mass set to 25 u, melted the middle of the stack at 5000 K, held it at 3200 K for 4.5 ps, cooled it to 1400 K in 9 ps and then to 100 K, and relaxed it. r²SCAN at 500 eV (PAW, Γ point, dipole correction) then relaxed it for up to 12 steps, towards 0.12 eV/Å. Atoms tagged 0 stayed where the potentials put them, and those tagged 2 moved as one body. The undoped stacks' and crystalline oxides' values were calculated beforehand in the DFT code, with the same PAW files. A threshold shift is the vacuum step of a blank, which is the same stack with a layer of HfO₂, less this stack's.", "check_against_measurements": "This method missed its check: for six elements, differences between mean shifts were 0.32 V off, where 0.25 was allowed and predicting no change gives 0.44. That supports a large change's direction, and not its size. The other quantities are unchecked. No measured shift was compared for Ge. No measured shift was compared for Nb.", "limits": "There is no silicon channel, gate metal or fixed charge, and the layer was put at the interface by hand. The potentials have no explicit long-range electrostatics. PET-MAD's energies favour large dipoles more than r²SCAN's do, so it probably exaggerates differences between layers. The slab's free faces can set its gap. The melt's height is fixed by an assumed volume for each oxide, which the added thickness mostly repeats.", "note": "This is one small glass. Its step scatters from glass to glass by 0.6 to 1.2 V, depending on the layer, so only the mean of many is a prediction. A state's shares are as the DFT code divides it among the atoms, and another division would give other shares.", "zero_of_the_shifts": "The blank only adds HfO₂ to HfO₂, which should shift nothing, yet its vacuum step lies 0.26 ± 0.05 V from that of the stack with no layer, for an unknown cause. So the zero of these shifts is unsure by about that much, and those from the blank were mostly more negative than the measured ones. This layer's mean shift is negative from the blank and positive from the stack with no layer, so the calculation doesn't show which way it moves a threshold.", "threshold_shift_of_all_cells_V": {"mean": -0.135, "standard_error": 0.064, "cells": 125, "mean_from_the_stack_with_no_layer": 0.124}, "r2SCAN": {"vacuum_step_hafnia_less_silica_eV": -1.587, "slab_gap_eV": 3.867, "highest_filled_state_shares": {"O": 0.96, "Si": 0.0, "Hf": 0.04, "Ge": 0.0, "Nb": 0.0}, "lowest_empty_state_shares": {"O": 0.34, "Si": 0.0, "Hf": 0.05, "Ge": 0.01, "Nb": 0.6}, "threshold_shift_V": -0.039, "largest_force_left_eV_per_angstrom": 0.094, "dopants": {"Ge": {"effective_coordination_number": 4.22, "oxygen_bond_angstrom": 1.786, "share_of_its_oxygens_on_Si": 0.38, "share_of_its_oxygens_on_Hf": 0.31}, "Nb": {"effective_coordination_number": 4.43, "oxygen_bond_angstrom": 1.902, "share_of_its_oxygens_on_Si": 0.11, "share_of_its_oxygens_on_Hf": 0.63}}, "Si_O_Si_bridges": 43, "oxygens_on_one_Si": 10, "O_O_bonds": 0}, "structure_from_the_learned_potentials": {"cell_angstrom": [10.5, 10.5, 30.0], "elements": "O Si O O O O O O O O O O O Si Si Si O O Si Si O O O O Si Si O Si Si O Si O Si O O O O Si O Si Si O O O Si O O O O O Si O O O O O O O Si O Si O Si O O Si Si Si Si O O O O Hf O O O Hf O O O Hf O O Hf O O Hf Hf O O Hf O O O O Hf O O O O Hf Hf O Hf O Hf Hf O Hf O O O Hf O O Hf O O Hf O O O Hf Hf O Hf O O O O Hf Hf O O Hf O O O O O Hf O O Ge O Ge O O Nb O O O O O O O O Nb O Nb Ge O O Nb O Ge O O O", "tags": "10011000111011110011001000001110011011000111110101101001111000011100110012112122211122112221111112212122222121121222112122112111221221122111222111111111111111111111111111", "positions_angstrom": [[7.369, 9.226, 12.304], [8.002, 7.991, 6.3], [7.133, 3.147, 7.671], [7.833, 6.556, 9.742], [3.109, 4.166, 10.787], [8.863, 3.274, 5.763], [6.727, 7.056, 5.913], [1.797, 2.548, 8.75], [4.259, 5.744, 13.181], [0.239, 7.797, 17.137], [8.974, 7.284, 12.474], [3.029, 1.208, 6.836], [10.032, 9.773, 12.376], [6.37, 10.444, 11.976], [10.082, 3.284, 12.103], [0.579, 5.497, 14.104], [7.755, 9.486, 5.638], [6.931, 1.698, 5.414], [5.51, 5.601, 14.206], [3.526, 0.104, 11.825], [6.109, 5.636, 8.046], [7.339, 0.576, 7.774], [0.05, 3.38, 10.549], [2.779, 5.827, 8.651], [5.842, 5.8, 6.459], [6.678, 1.872, 8.541], [9.803, 2.257, 8.218], [6.895, 0.259, 6.215], [4.88, 9.297, 9.749], [3.471, 2.772, 13.36], [8.364, 6.726, 13.875], [10.271, 7.116, 8.431], [10.006, 3.238, 6.9], [2.015, 0.094, 12.397], [5.754, 3.441, 11.86], [5.298, 10.439, 6.218], [5.118, 5.646, 10.295], [7.158, 2.687, 11.566], [10.113, 4.796, 7.346], [2.876, 5.554, 7.052], [8.895, 7.682, 9.089], [7.209, 2.264, 10.004], [6.983, 5.911, 13.581], [6.01, 10.303, 10.383], [8.882, 8.768, 11.865], [10.454, 1.806, 12.659], [8.03, 8.326, 7.884], [2.859, 6.801, 11.073], [1.516, 6.285, 6.466], [4.92, 0.024, 12.77], [0.5, 0.479, 11.918], [4.183, 9.732, 8.383], [7.175, 1.277, 12.366], [0.881, 2.665, 6.251], [4.234, 6.1, 6.328], [9.149, 8.732, 10.266], [1.402, 6.716, 13.381], [3.681, 9.324, 10.841], [3.478, 5.62, 10.146], [3.01, 3.944, 6.858], [10.464, 6.344, 7.007], [6.355, 4.455, 5.643], [4.367, 0.51, 7.421], [0.427, 4.298, 13.016], [0.437, 0.813, 10.302], [6.234, 6.439, 9.425], [2.219, 2.569, 7.17], [7.271, 3.165, 6.058], [0.379, 2.221, 9.464], [5.613, 7.925, 9.44], [9.401, 7.14, 6.001], [5.075, 1.674, 8.324], [5.498, 6.966, 18.997], [9.148, 10.026, 24.158], [2.86, 8.232, 16.259], [0.403, 1.892, 20.876], [5.647, 8.563, 22.765], [7.491, 3.645, 18.473], [2.148, 0.786, 22.578], [2.148, 3.311, 22.767], [7.398, 0.82, 24.534], [0.316, 3.44, 19.087], [5.369, 6.708, 15.418], [9.663, 10.222, 16.044], [7.397, 7.444, 23.055], [3.896, 6.07, 24.526], [5.362, 4.098, 14.813], [3.52, 3.871, 18.324], [2.148, 10.028, 24.16], [3.899, 8.878, 24.586], [9.146, 0.78, 22.575], [6.981, 8.504, 19.347], [4.138, 1.699, 20.838], [2.073, 7.286, 18.892], [0.202, 2.406, 17.176], [7.09, 7.578, 17.363], [0.501, 8.512, 19.164], [3.898, 0.82, 24.53], [2.148, 8.561, 22.767], [1.903, 9.782, 19.859], [5.648, 6.037, 22.573], [2.15, 6.008, 20.459], [3.897, 2.195, 23.059], [9.147, 3.306, 22.77], [5.648, 4.78, 24.155], [7.394, 3.63, 24.585], [3.896, 7.447, 23.056], [9.033, 0.808, 20.505], [7.396, 8.878, 24.582], [1.953, 6.521, 16.956], [3.642, 4.605, 20.294], [0.399, 3.627, 24.585], [7.383, 4.694, 20.306], [5.648, 10.029, 24.158], [9.149, 8.557, 22.767], [0.395, 6.068, 24.535], [9.063, 5.979, 20.322], [5.507, 9.799, 19.889], [9.151, 6.03, 22.574], [2.236, 1.03, 20.454], [2.142, 6.035, 22.576], [3.898, 3.63, 24.584], [0.366, 4.793, 20.622], [8.847, 8.448, 16.692], [0.397, 7.441, 23.06], [9.028, 7.669, 19.014], [5.457, 5.68, 20.508], [3.381, 0.476, 15.085], [0.398, 8.877, 24.586], [7.397, 6.071, 24.526], [5.519, 4.394, 18.643], [2.147, 4.779, 24.158], [7.396, 2.193, 23.06], [9.005, 2.298, 19.116], [1.7, 4.855, 18.355], [0.398, 2.192, 23.059], [5.647, 3.312, 22.764], [0.367, 7.354, 20.874], [9.538, 5.812, 14.5], [10.109, 10.459, 18.826], [5.65, 0.786, 22.578], [9.148, 4.778, 24.158], [0.395, 0.818, 24.53], [7.203, 1.791, 20.892], [4.036, 3.052, 11.73], [9.257, 4.766, 18.617], [6.39, 0.67, 17.098], [5.859, 1.47, 15.555], [2.195, 2.431, 19.03], [4.369, 2.432, 15.031], [8.456, 3.514, 12.078], [7.177, 4.9, 16.899], [5.363, 9.723, 16.55], [3.828, 5.639, 17.223], [3.875, 7.018, 21.037], [5.86, 1.632, 18.572], [7.681, 10.028, 17.747], [1.361, 5.291, 15.498], [9.49, 1.068, 17.297], [3.529, 2.865, 16.565], [3.988, 9.287, 15.292], [3.032, 6.956, 12.806], [3.73, 1.491, 10.985], [8.102, 9.677, 20.517], [5.828, 6.119, 17.213], [8.214, 7.941, 14.926], [5.698, 0.942, 20.374], [7.818, 1.979, 16.938], [3.664, 8.393, 13.571], [7.284, 7.145, 20.914]]}, "structure_after_r2SCAN": {"cell_angstrom": [10.5, 10.5, 30.0], "elements": "O Si O O O O O O O O O O O Si Si Si O O Si Si O O O O Si Si O Si Si O Si O Si O O O O Si O Si Si O O O Si O O O O O Si O O O O O O O Si O Si O Si O O Si Si Si Si O O O O Hf O O O Hf O O O Hf O O Hf O O Hf Hf O O Hf O O O O Hf O O O O Hf Hf O Hf O Hf Hf O Hf O O O Hf O O Hf O O Hf O O O Hf Hf O Hf O O O O Hf Hf O O Hf O O O O O Hf O O Ge O Ge O O Nb O O O O O O O O Nb O Nb Ge O O Nb O Ge O O O", "tags": "10011000111011110011001000001110011011000111110101101001111000011100110012112122211122112221111112212122222121121222112122112111221221122111222111111111111111111111111111", "positions_angstrom": [[7.301, 9.221, 12.341], [8.002, 7.991, 6.3], [7.133, 3.147, 7.671], [7.83, 6.539, 9.726], [3.094, 4.127, 10.748], [8.863, 3.274, 5.763], [6.727, 7.056, 5.913], [1.797, 2.548, 8.75], [4.07, 5.626, 13.209], [-0.129, 7.676, 17.246], [8.797, 7.236, 12.52], [3.029, 1.208, 6.836], [9.981, 9.694, 12.389], [6.284, 10.42, 12.009], [10.021, 3.208, 12.103], [0.402, 5.409, 14.112], [7.755, 9.486, 5.638], [6.931, 1.698, 5.414], [5.298, 5.47, 14.261], [3.462, 0.049, 11.795], [6.109, 5.636, 8.046], [7.339, 0.576, 7.774], [0.033, 3.329, 10.567], [2.779, 5.827, 8.651], [5.842, 5.8, 6.459], [6.678, 1.872, 8.541], [9.803, 2.257, 8.218], [6.895, 0.259, 6.215], [4.86, 9.275, 9.749], [3.347, 2.666, 13.311], [8.159, 6.608, 13.882], [10.271, 7.116, 8.431], [10.006, 3.238, 6.9], [1.95, 0.025, 12.358], [5.681, 3.41, 11.836], [5.298, 10.439, 6.218], [5.09, 5.674, 10.305], [7.093, 2.659, 11.572], [10.113, 4.796, 7.346], [2.876, 5.554, 7.052], [8.895, 7.682, 9.089], [7.197, 2.234, 10.014], [6.763, 5.805, 13.624], [5.961, 10.29, 10.41], [8.792, 8.719, 11.897], [10.364, 1.718, 12.643], [8.03, 8.326, 7.884], [2.765, 6.734, 11.095], [1.516, 6.285, 6.466], [4.82, -0.039, 12.782], [0.433, 0.406, 11.893], [4.183, 9.732, 8.383], [7.066, 1.266, 12.395], [0.881, 2.665, 6.251], [4.234, 6.1, 6.328], [9.088, 8.705, 10.299], [1.227, 6.625, 13.381], [3.649, 9.261, 10.825], [3.451, 5.6, 10.151], [3.01, 3.944, 6.858], [10.464, 6.344, 7.007], [6.355, 4.455, 5.643], [4.367, 0.51, 7.421], [0.363, 4.186, 13.055], [0.402, 0.771, 10.281], [6.227, 6.437, 9.425], [2.219, 2.569, 7.17], [7.271, 3.165, 6.058], [0.376, 2.195, 9.46], [5.624, 7.928, 9.414], [9.401, 7.14, 6.001], [5.075, 1.674, 8.324], [5.148, 6.778, 19.103], [8.745, 9.772, 24.27], [2.469, 8.14, 16.292], [0.008, 1.677, 20.988], [5.244, 8.309, 22.877], [7.13, 3.501, 18.55], [1.744, 0.532, 22.69], [1.745, 3.057, 22.879], [6.995, 0.566, 24.646], [-0.052, 3.263, 19.161], [5.081, 6.547, 15.483], [9.247, 10.089, 16.113], [6.994, 7.19, 23.167], [3.493, 5.816, 24.638], [5.14, 3.961, 14.852], [3.135, 3.705, 18.365], [1.745, 9.774, 24.272], [3.496, 8.624, 24.698], [8.743, 0.526, 22.687], [6.63, 8.305, 19.454], [3.737, 1.485, 20.953], [1.665, 7.123, 19.013], [-0.207, 2.262, 17.251], [6.697, 7.48, 17.442], [0.085, 8.331, 19.288], [3.495, 0.566, 24.642], [1.745, 8.307, 22.879], [1.478, 9.595, 20.013], [5.245, 5.783, 22.685], [1.764, 5.81, 20.555], [3.494, 1.941, 23.171], [8.744, 3.052, 22.882], [5.245, 4.526, 24.267], [6.992, 3.376, 24.697], [3.493, 7.193, 23.168], [8.644, 0.62, 20.601], [6.994, 8.624, 24.694], [1.612, 6.438, 17.05], [3.255, 4.419, 20.344], [-0.004, 3.373, 24.697], [6.998, 4.488, 20.401], [5.246, 9.775, 24.27], [8.746, 8.303, 22.879], [-0.008, 5.814, 24.647], [8.685, 5.774, 20.43], [5.172, 9.585, 20.015], [8.748, 5.776, 22.686], [1.825, 0.845, 20.56], [1.739, 5.781, 22.688], [3.495, 3.376, 24.696], [-0.012, 4.58, 20.72], [8.481, 8.307, 16.776], [-0.006, 7.187, 23.172], [8.64, 7.438, 19.098], [5.07, 5.472, 20.594], [3.061, 0.386, 15.085], [-0.005, 8.623, 24.698], [6.994, 5.817, 24.638], [5.144, 4.211, 18.701], [1.744, 4.525, 24.27], [6.993, 1.939, 23.172], [8.628, 2.127, 19.224], [1.318, 4.688, 18.417], [-0.005, 1.938, 23.171], [5.244, 3.058, 22.876], [-0.042, 7.144, 20.987], [9.336, 5.66, 14.438], [9.726, 10.285, 18.882], [5.247, 0.532, 22.69], [8.745, 4.524, 24.27], [-0.008, 0.564, 24.642], [6.801, 1.549, 20.98], [3.974, 2.992, 11.706], [8.885, 4.597, 18.716], [5.992, 0.527, 17.204], [5.519, 1.326, 15.632], [1.822, 2.248, 19.112], [4.084, 2.329, 15.056], [8.401, 3.472, 12.077], [6.839, 4.787, 16.999], [4.979, 9.586, 16.627], [3.47, 5.536, 17.336], [3.482, 6.798, 21.14], [5.375, 1.426, 18.67], [7.299, 9.912, 17.85], [1.118, 5.243, 15.543], [9.085, 0.921, 17.377], [3.181, 2.795, 16.555], [3.63, 9.196, 15.347], [2.868, 6.854, 12.832], [3.678, 1.434, 10.956], [7.817, 9.438, 20.602], [5.468, 5.978, 17.298], [7.973, 7.757, 15.0], [5.285, 0.742, 20.452], [7.4, 1.86, 17.078], [3.469, 8.303, 13.613], [6.897, 6.933, 21.024]]}, "run_times": ["melt and quench of 2 cells with the learned potential PET-MAD, 64 runs (170 atoms): 2,487 to 5,472 s each on 4 vCPUs (AMD EPYC, Intel Xeon).", "r²SCAN relaxation, 128 runs (170 atoms): 121 to 1,749 s each on 16 vCPUs (AMD EPYC, Intel Xeon).", "HSE06 single point, 4 runs (170 atoms): 461 to 986 s each on 16 vCPUs (AMD EPYC, Intel Xeon)."]}